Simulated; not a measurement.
{"step": "SiCl4* → SiCl3* + Cl*", "covered_by": "Ta*, 27 in the cell, or 17.7 a nm²", "face": "TaSi₂(10-12)", "about": "Part of a network of reactions for the thermal atomic layer deposition of TaSi2 on itself. The slab was cut from the crystal at rev-vdW-DF2's lattice (a = 4.800, c = 6.586 Å), and is 7.6 Å thick, with its lowest 52% of atoms held and Si outermost. In rev-vdW-DF2 it had the lowest surface energy of 24 endings of 6 low-index faces that aren't polar, each in its smallest cell, at chemical potentials midway between those of the film's equilibria with its two neighbouring solids. In rev-vdW-DF2's tests of this slab with Cl, CO and an adatom, a finer k-mesh than the energies' moved an energy of adsorption by up to 0.009 eV (0.6%), a wider cell (where the site was the same) by 0.01 eV (0.7%), and more held layers by 0.06 eV (3.8%), where the percentages are of those energies' mean size.", "method": "Plane-wave PAW DFT in our DFT code. rev-vdW-DF2 made the structures and vibrations, from starts that learned potentials proposed, and r²SCAN+rVV10, optB88-vdW and RPBE are single points on those structures. optB88-vdW is close kin to rev-vdW-DF2, so their agreement shows little. RPBE has no dispersion, so it binds large fragments too weakly, to the slab and to each other. A star marks what is adsorbed. Energies are electronic, with no zero-point energy unless they say so. PET-MAD ran with D3 dispersion. The slab is Ta27Si60, with its lowest 45 atoms held, in a cell of 1.53 nm² by 30 Å, with a dipole correction. Its k-mesh is 2×2 shifted for structures and 3×3 shifted for energies, which are extrapolated from a Gaussian smearing of 0.2 eV. Each energy had a search for lower electronic states. rev-vdW-DF2's also tested for a magnet, and the other methods have spin only where it found one. In a bond or a structure the slab's atoms are marked (s) and the layer's (l), and z is from the slab's highest atom under the layer alone. Atoms count as bonded within 1.22 times the sum of their covalent radii plus 0.1 Å, and hollows of different stacking aren't told apart. Wavenumbers are with the slab held still, so by the reduced mass the stretch of a bond to one of its atoms is too low, by up to about half where that atom is much the lighter. The layer is held still too, so the stretch of a heavy atom's bond to one of its light atoms can be several times too low. The layer serves as the surface. Its atoms stay near their places in the lowest arrangement found in which all touch the slab, and none of the slab's moves by over about 1.8 Å. Each energy is taken against that layer alone. Whatever the equation names is added to the whole layer. Whether such a layer would form, or last at a process's temperature, isn't tested here. Each reactant and product is at its lowest found, in a cell of its own with the whole layer. But SiCl4* was sought by landing the free molecule, so a lower form may lie behind a barrier. A path may pass through such a form, and the values still count from the given one.", "the_layer_alone_in_rev-vdW-DF2": {"copies_by_their_bonds": {"Ta to 1 Si": 9, "Ta to 3 Si and 1 Ta": 4, "Ta to 3 Si and 2 Ta": 3, "Ta to 2 Si and 1 Ta": 3, "Ta to 4 Si and 3 Ta": 3, "Ta to 5 Si and 2 Ta": 3, "Ta to 2 Si": 2}, "contacts_of_bonding_length_between_copies": {"Ta–Ta": 88}, "it_rebuilds_the_face": "It moves atoms of the slab by up to about 1.7 Å."}, "search": "The learned potential PET-MAD began 18 scans and 40 guesses with the bonds half made, and refined the lowest. DFT tried 3 of its lowest paths, and a lower one may exist. Moves between sites are taken to be faster than the step.", "known_errors": ["Against 15 barriers of small molecules on Ru, Rh, Ir and NiAl, derived from measurements (three are those of functionals that match molecular beams, one of them RPBE), the mean absolute error was 0.41 eV (46% of the mean size) in rev-vdW-DF2, 0.50 (55%) in r²SCAN+rVV10, 0.35 (39%) in optB88-vdW and 0.16 (18%) in RPBE. On average rev-vdW-DF2 put the 7 from the gas 0.56 eV (77%) too low, the 5 splittings on the surface 0.29 eV (31%) too low and the 3 recombinations 0.28 eV (22%) too high. In rev-vdW-DF2, 29 differences between them of over 0.2 eV (0.87 on average) were 58% off, and 86% had the right sign. So rev-vdW-DF2 missed our pass mark (0.2 eV and 25%, with differences under 50% off and 85% right in sign). RPBE met it. Trends between faces are barely tested. No measured case had a halogen, a precursor or a large ligand, or was on Mo or a silicide.", "That check is of clean faces. Among spectators only two values were checked, water's binding among O on Ru and CO's barrier to burning among O on Rh (with 0.44 of a layer, against the measured 0.5), and the mean absolute error was 0.18 eV (20% of the mean size) in rev-vdW-DF2, 0.33 (37%) in r²SCAN+rVV10, 0.18 (21%) in optB88-vdW and 0.27 (30%) in RPBE. These are too few for a pass.", "A lower arrangement may exist. A fragment that is no step's reactant has seldom had such a start.", "Of 161 random states and tops on covered faces, a search twice as long from another seed found one lower by over 0.1 eV for 29 (18%), by 1.12 eV at most, and only a higher one for 25. It found one for 1 of the 2 that had none.", "In 14 random cases with no spin in the narrower cells, VASP's r²SCAN+rVV10 gave the saddles' heights over their two ends within 0.008 eV of this program's on average (1.0% of their mean size), and 0.04 eV at worst."], "outcome": "On the lowest proposed path DFT couldn't converge this step's saddle, so the barrier is only an estimate, which may be too high or too low. The top is no stationary point: DFT relaxed it with its reacting coordinates held where PET-MAD's path was highest, and with springs on any other bond within the adsorbate that was about to part. Its distances from the slab were held too, as a first relaxation slid away from that point or was otherwise unsound. ", "top_above_the_reactants_eV": {"clean": {"rev-vdW-DF2": 0.49, "r²SCAN+rVV10": 0.58, "optB88-vdW": 0.54, "RPBE": 0.78}}, "top_above_the_free_molecule_eV": {"clean": {"rev-vdW-DF2": 0.08, "r²SCAN+rVV10": 0.16, "optB88-vdW": 0.02, "RPBE": 1.01}}, "in_rev-vdW-DF2": {"apart": {"SiCl4*": "Cl to 1 Ta (×2)", "Cl*": "Cl to 2 Ta"}, "at_the_top": {"bonds_to_the_slab_Å": {"Cl1–Ta(l)": [2.55], "Cl5–Ta(l)": [2.56]}, "own_bonds_Å": {"Cl1–Si2": 2.21, "Si2–Cl3": 2.05, "Si2–Cl4": 2.05, "Si2–Cl5": 2.19}, "bader_charge_e": -0.43, "bader_charges_e": {"Cl1": -0.72, "Si2": 2.46, "Cl3": -0.7, "Cl4": -0.74, "Cl5": -0.74}, "work_function_eV": {"the_layer_alone": 4.36, "with_it": 4.12}, "wavenumbers_cm-1": "63i 13 23 34 43 65 90 96 124 152 183 212 384 489 565", "structure_Å": "Cl1 0.00 0.00 4.83; Si2 -0.97 1.94 5.23; Cl3 -0.96 2.24 7.26; Cl4 -2.85 1.92 4.40; Cl5 0.28 3.44 4.24; Ta(l) 0.48 -0.48 2.37; Ta(l) 0.96 3.11 1.80"}}, "notes": ["SiCl4* is bound differently on the clean face (no bond to the slab), so the two faces' values are of unlike states.", "SiCl4* is taken as it lands from the gas, with no full bond from its Si to the slab. A form with one may be much lower, and may be the one in which it lands on another face.", "Past the top further bonds part, to give 4 Cl* + Si*, so the path doesn't end at the equation's products.", "In RPBE the reactant lies above the free molecule at this structure, so barriers and rates from that state mean little there."], "doubts": ["Some of these results are doubtful; see the notes after them."], "notes_on_the_results": {"doubts": ["SiCl4* moves distant atoms of the slab or the layer by up to 0.44 Å, so its energy may include a change of the face itself.", "In rev-vdW-DF2 4 of 5 starts of SiCl4* didn't stay as they were. The lowest of those became 4 Cl* + Si*, 9.14 eV below the given state, which may be short-lived.", "On PET-MAD 55 of 112 starts of SiCl4* broke up, so it may split as it lands. Its state is only the lowest that stayed whole.", "Cl* moves distant atoms of the slab or the layer by up to 0.94 Å, so its energy may include a change of the face itself.", "In rev-vdW-DF2 1 of 5 starts of Cl* didn't stay as they were. The lowest of those moved an atom of the surface by 1.9 Å, 0.27 eV below the given state, which may be short-lived.", "The top moves distant atoms of the slab or the layer by up to 0.48 Å, so its energy may include a change of the face itself."]}, "run_times": ["a search for a fragment's layers with the learned potential PET-MAD (117 atoms): 2,686 s on 16 vCPUs (AMD EPYC).", "anneals by molecular dynamics, and relaxations with a learned potential, and not DFT (114 atoms): 105 s on one shared H100.", "relaxations with a learned potential, and not DFT (114 atoms): 2 s on one shared H100.", "rev-vdW-DF2 relaxation of a slab in our DFT code, 5 runs (114 atoms): 230 to 274 s each on 16 vCPUs (AMD EPYC).", "rev-vdW-DF2 single point on a slab in our DFT code, with a search for lower electronic states, 2 runs (114 atoms): 63 to 702 s each on 16 vCPUs (AMD EPYC).", "a search for a fragment's poses with the learned potential PET-MAD (119 atoms): 2,613 s on 16 vCPUs (Intel Xeon).", "a search for a step's saddles with the learned potential PET-MAD (119 atoms): 1,327 s on 16 vCPUs (AMD EPYC).", "rev-vdW-DF2 search for a saddle and its ends in our DFT code, with the learned potential PET-MAD choosing the steps, 2 runs (119 atoms): 6,194 to 10,219 s each on 16 vCPUs (AMD EPYC, Intel Xeon).", "a run of our DFT code that needed more memory, 2 runs (114 to 119 atoms): 267 to 301 s each on 16 vCPUs (Intel Xeon).", "rev-vdW-DF2 single point on a slab in our DFT code, with a search for lower electronic states, 2 runs (114 to 119 atoms): 355 to 569 s each on 32 vCPUs (AMD EPYC, Intel Xeon).", "r²SCAN+rVV10 single point on a slab in our DFT code, with a search for lower electronic states, 2 runs (114 to 119 atoms): 875 to 1,496 s each on 16 vCPUs (Intel Xeon).", "optB88-vdW single point on a slab in our DFT code, with a search for lower electronic states, 2 runs (114 to 119 atoms): 294 to 319 s each on 16 vCPUs (Intel Xeon).", "RPBE single point on a slab in our DFT code, with a search for lower electronic states, 2 runs (114 to 119 atoms): 110 to 422 s each on 16 vCPUs (AMD EPYC, Intel Xeon).", "rev-vdW-DF2 relaxation of a held top in our DFT code, with the learned potential PET-MAD choosing the steps (119 atoms): 582 s on 16 vCPUs (Intel Xeon).", "rev-vdW-DF2 force constants of an adsorbate by finite differences in our DFT code (119 atoms): 3,528 s on 16 vCPUs (Intel Xeon)."]}